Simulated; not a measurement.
{"formula": "K2OsNCl5", "space_group": "Pnma", "property": "band gap under pressure", "method": {"name": "r²SCAN, from cells of slightly less and more volume with the shape and atoms relaxed, at 0 K", "program": "dft", "known_error": "In our tests of r²SCAN on nine mostly stiff crystals without moments, the gap's dE/d ln V was on average 1.0 eV from the measured one and its dE/dP 7 meV per GPa, though a soft crystal's error per GPa can be many times that."}, "notes": ["The slopes leave out spin–orbit coupling, which can change them.", "The remaining notes are on the crystal's structure and ground state.", "The gap of a halide in r²SCAN is typically 25 to 35% too narrow, by our tests."], "structure": {"cell": {"a": 13.258, "b": 9.89, "c": 6.854}, "sites": [["K", "8d", 0.1471, 0.001, 0.1644], ["Os", "4c", 0.4106, 0.25, 0.164], ["N", "4c", 0.0051, 0.25, 0.4873], ["Cl", "4c", 0.0005, 0.25, 0.0373], ["Cl", "4c", 0.2511, 0.25, 0.4], ["Cl", "4c", 0.2814, 0.25, 0.9246], ["Cl", "8d", 0.1048, 0.5119, 0.6888]], "relaxed_in": "r²SCAN", "starting_structure": "a measured one from the Crystallography Open Database"}, "values": {"gap_slope_with_pressure_meV_per_GPa": -72.3, "gap_slope_with_log_volume_eV": 1.07, "least_direct_gap_slope_with_log_volume_eV": 1.07, "hydrostatic_bulk_modulus_GPa": 14.8}, "ground_state": {"method": "r²SCAN", "program": "dft", "energy_above_hull_meV_per_atom": 79, "band_gap_eV": 2.11, "band_gap_with_spin_orbit_eV": 2.07, "magnetic_order": "none"}, "notes_on_the_results": {"notes": ["With 2% less and more volume (steps of 0.02 in ln V), and the shape and atoms relaxed, the pressure changes by +0.32 and −0.27 GPa, which is a bulk modulus of 14.8 GPa. Each 1% of volume changes a by 0.38%, b by 0.13% and c by 0.49%.", "The r²SCAN gap changes by −21 meV when squeezed and by +21 meV when stretched, so dE/d ln V is 1.07 eV and dE/dP is −72.3 meV per GPa.", "The gap stays direct, so the least direct gap has nearly the same slope."]}, "run_times": {"this_property": ["r²SCAN relaxation in a fixed cell, 8 runs (36 atoms, 54 k-points): from 23 s (3 steps) to 1.7 min (5 steps) on 16 vCPUs, summing to 8.1 min.", "r²SCAN single point with band energies, 3 runs (36 atoms, 12 k-points, bands at 19 k-points): 23 to 24 s each on 16 vCPUs (Intel Xeon), summing to 71 s.", "Together these used 2.5 vCPU-hours."]}}